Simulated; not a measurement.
{"formula": "C15H11CrNO3", "space_group": "P-1", "property": "orbital make-up of the electronic states", "method": {"name": "r²SCAN+rVV10, with Löwdin's projections of the states", "program": "our DFT code", "known_error": "In our tests on 61 crystals, our DFT code and VASP agreed within 0.05 eV on a centre and 1 point on a share nine times in ten, but another choice of orbitals often changes a share by 10 to 60% of itself, and typically moves a centre by 0.1 eV, or by 0.3 for an early metal's d and 0.7 for a metal's p."}, "notes": ["Our DFT code projects the states on free atoms' orbitals, made orthogonal by Löwdin's method, and our own script averages over energy, so counts and shares are approximate.", "A shell's centre is the mean energy of the middle 80% of its filled states, over all its element's atoms, and its marks are the means around their 10% and 90% points. Its count includes its share of the bonds, so a formally empty shell has one too.", "Energies are from the valence-band top, and states are counted down to −12 eV. A shell may have gaps between its marks, so its centre is a mean and needn't be a level. Weight in a distant band can pull a mark far out, and the centre too.", "The shares of the highest filled and the lowest empty state are means over any states that are degenerate with them. Those within 0.3 eV can differ, since a flatter band nearby can outweigh that state.", "The rest of the states lies in shells that aren't named, such as most elements' outer s, or in no orbital, as between the atoms. Most metals' empty p shells aren't projected on, so their neighbours' counts and shares take in part of that weight.", "The remaining notes are on the crystal's structure and ground state.", "In a crystal of molecules, the gap in r²SCAN+rVV10 was typically 35 to 45% narrower than by G₀W₀ in our tests."], "caution": "Some of these results are doubtful; see the notes after them.", "structure": {"cell": {"a": 8.361, "b": 8.712, "c": 9.027, "alpha": 96.9, "beta": 108.49, "gamma": 91.23}, "sites": [["N", "2i", 0.1534, 0.3235, 0.1308], ["H", "2i", 0.0604, 0.2781, 0.5543], ["H", "2i", 0.1169, 0.9748, 0.1431], ["H", "2i", 0.1164, 0.8539, 0.8823], ["H", "2i", 0.1114, 0.3699, 0.0293], ["H", "2i", 0.1432, 0.7575, 0.3025], ["H", "2i", 0.1148, 0.3732, 0.2194], ["H", "2i", 0.2981, 0.108, 0.5831], ["H", "2i", 0.3331, 0.2735, 0.9363], ["H", "2i", 0.3433, 0.2695, 0.4158], ["H", "2i", 0.3886, 0.8613, 0.5265], ["H", "2i", 0.3988, 0.8538, 1.0055], ["Cr", "2i", 0.4086, 0.6238, 0.7399], ["C", "2i", 0.0261, 0.9556, 0.2031], ["C", "2i", 0.0421, 0.8352, 0.2941], ["C", "2i", 0.0732, 0.1855, 0.6266], ["C", "2i", 0.1068, 0.9481, 0.8123], ["C", "2i", 0.2059, 0.089, 0.6416], ["C", "2i", 0.2258, 0.9705, 0.7365], ["C", "2i", 0.2549, 0.5509, 0.5522], ["C", "2i", 0.2577, 0.5586, 0.8274], ["C", "2i", 0.308, 0.2674, 0.1672], ["C", "2i", 0.3768, 0.8799, 0.764], ["C", "2i", 0.3911, 0.2411, 0.0525], ["C", "2i", 0.396, 0.2368, 0.3224], ["C", "2i", 0.4517, 0.8381, 0.6458], ["C", "2i", 0.4559, 0.8319, 0.9134], ["C", "2i", 0.4949, 0.5621, 0.254], ["O", "2i", 0.1561, 0.5218, 0.8821], ["O", "2i", 0.1517, 0.5011, 0.4338], ["O", "2i", 0.4315, 0.6797, 0.2506]], "relaxed_in": "r²SCAN+rVV10", "starting_structure": "a measured one from the Crystallography Open Database"}, "values": {"filled_shells": {"N 2p": {"electrons_per_atom": 4.1, "centre_eV": -5.98, "lower_mark_eV": -10.1, "upper_mark_eV": -1.1}, "H 1s": {"electrons_per_atom": 0.7, "centre_eV": -6.75, "lower_mark_eV": -10.6, "upper_mark_eV": -3.7}, "Cr 3d": {"electrons_per_atom": 5.3, "centre_eV": -1.4, "lower_mark_eV": -5.8, "upper_mark_eV": -0.1}, "C 2p": {"electrons_per_atom": 2.7, "centre_eV": -5.48, "lower_mark_eV": -9.9, "upper_mark_eV": -1.7}, "O 2p": {"electrons_per_atom": 4.5, "centre_eV": -6.1, "lower_mark_eV": -9.0, "upper_mark_eV": -2.8}}, "shares_within_0.3_eV_of_the_valence_band_top_percent": {"Cr 3d": 57, "C 2p": 22, "O 2p": 19, "N 2p": 1, "the rest": 2}, "shares_within_0.3_eV_of_the_conduction_band_bottom_percent": {"C 2p": 84, "O 2p": 4, "Cr 3d": 4, "N 2p": 2, "H 1s": 1, "the rest": 5}, "shares_of_the_highest_filled_state_percent": {"Cr 3d": 50, "C 2p": 32, "O 2p": 16, "the rest": 2}, "shares_of_the_lowest_empty_state_percent": {"C 2p": 84, "O 2p": 4, "Cr 3d": 3, "N 2p": 2, "H 1s": 1, "the rest": 6}}, "ground_state": {"method": "r²SCAN+rVV10", "program": "our DFT code", "energy_above_hull_meV_per_atom": 268, "magnetic_order": "none"}, "notes_on_the_results": {"notes": ["What a shell has below the lowest energy that is counted, as in the 2s bands of N, O and F, is left out, so its count can be short. That limit may run through a band here, so the marks and centres of N 2p and H 1s may depend on it."]}, "run_times": {"this_property": ["Our DFT code, r²SCAN+rVV10 single point with density of states (62 atoms, 36 k-points, 7×7×7 k-mesh for the density of states): 5.2 min on 16 vCPUs (Intel Xeon)."]}}